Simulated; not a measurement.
{"formula": "La4BiTe7", "space_group": "P-4m2", "property": "electric field gradients and quadrupole couplings", "method": {"name": "r²SCAN+rVV10", "program": "dft", "known_error": "In our tests on 74 crystals, 83 quadrupole couplings of various elements lay typically 10% from the measured ones, and within 25% four times in five, though small ones can be far off."}, "notes": ["The gradients are for atoms at rest. Vzz is the tensor's principal value of largest size. A coupling is the size of eQVzz/h, for the isotope's tabulated quadrupole moment Q (Stone, IAEA, INDC(NDS)-0833, 2021, and for Bi arXiv:2503.19488). A site's number counts its element's sites in the structure's order. The gradients are calculated with harder PAW data than usual, which can change the gradients at elements other than Bi by about a tenth.", "Spin–orbit coupling is left out, which can move the gradients at and beside Bi and Te. In our tests it moved some heavy elements' by next to nothing, and Bi's in Bi₂Se₃ by over half."], "structure": {"cell": {"a": 4.528, "c": 18.718}, "sites": [["La", "2g", 0, 0.5, 0.1416], ["La", "2g", 0, 0.5, 0.6355], ["Bi", "1a", 0, 0, 0], ["Te", "1b", 0.5, 0.5, 0], ["Te", "1c", 0.5, 0.5, 0.5], ["Te", "1d", 0, 0, 0.5], ["Te", "2g", 0, 0.5, 0.3188], ["Te", "2g", 0, 0.5, 0.8133]], "relaxed_in": "r²SCAN+rVV10", "starting_structure": "a calculated one, made by putting other elements into a structure from the Materials Project or the Crystallography Open Database and relaxing it with the learned potential PET-OMat"}, "values": {"sites": {"La1": {"Vzz_1e21_V_per_m2": 0.92, "asymmetry": 0.09, "isotope": "139La", "quadrupole_coupling_size_MHz": 4.61, "highest_NQR_line_MHz": 0.986}, "La2": {"Vzz_1e21_V_per_m2": -1.52, "asymmetry": 0.01, "isotope": "139La", "quadrupole_coupling_size_MHz": 7.56, "highest_NQR_line_MHz": 1.62}, "Bi": {"Vzz_1e21_V_per_m2": -110, "asymmetry": 0.0, "Vzz_axis": "along c", "isotope": "209Bi", "quadrupole_coupling_size_MHz": 1121, "highest_NQR_line_MHz": 187}, "Te1": {"Vzz_1e21_V_per_m2": -32.1, "asymmetry": 0.0}, "Te2": {"Vzz_1e21_V_per_m2": -34.0, "asymmetry": 0.0}, "Te3": {"Vzz_1e21_V_per_m2": -34.2, "asymmetry": 0.0}, "Te4": {"Vzz_1e21_V_per_m2": -8.13, "asymmetry": 0.03}, "Te5": {"Vzz_1e21_V_per_m2": -7.42, "asymmetry": 0.06}}}, "ground_state": {"method": "r²SCAN+rVV10", "program": "dft", "energy_above_hull_meV_per_atom": 11, "magnetic_order": "none"}, "notes_on_the_results": {"notes": ["By Löwdin's projections, Bi's p orbital along the axis of Vzz holds 1.39 electrons, and the two across it 0.95 each on average. These counts move charge from anions to cations, so they compare only between sites with like neighbours, and to about 0.03 electron. In our tests such counts followed large changes of a gradient, but not always those of about 10%.", "At La1, La2, Te1, Te2, Te3, Te4 and Te5, a coarser mesh of k-points may change the gradient by up to a quarter, or by 0.04 × 10²¹ V/m² where it is small."]}, "run_times": {"this_property": ["r²SCAN+rVV10 single point with electric field gradients, 2 runs (12 atoms, 800 eV cutoff): 56 s (256 k-points) and 76 s (484 k-points) on 16 vCPUs (AMD EPYC).", "r²SCAN+rVV10 single point (12 atoms, 256 k-points): 25 s on 16 vCPUs (AMD EPYC).", "Together these used 42 vCPU-minutes."]}}